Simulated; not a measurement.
{"formula": "FeRu4ZnGa2", "space_group": "P4/mmm", "property": "magnetic moments under pressure", "method": {"name": "r²SCAN, from cells of slightly less and more volume with the shape and atoms relaxed, at 0 K", "program": "dft", "known_error": "In our tests of r²SCAN on three strongly magnetic metals, the net moment's fall with pressure was within 12% of the measured one in two of them, but three times too small in YFe₂, and in 29 crystals whose d ln m/d ln V was 1 or more, another meta-GGA found no magnetic order in half, and typically differed by a factor of two in the rest."}, "notes": ["The remaining notes are on the crystal's structure and ground state.", "r²SCAN puts the magnetic metals Cr, Fe and Co too low in energy beside many of their compounds, so one that has been made can seem unstable, most of all where that element is among its competing phases.", "r²SCAN can give a metal moments that are too large, or that the real one lacks, and can choose the wrong order."], "values": {"log_moment_slope_with_log_volume": 1.13, "hydrostatic_bulk_modulus_GPa": 225}, "structure": {"cell": {"a": 4.21, "c": 5.988}, "sites": [["Fe", "1a", 0, 0, 0], ["Ru", "4i", 0, 0.5, 0.2461], ["Zn", "1d", 0.5, 0.5, 0.5], ["Ga", "1b", 0, 0, 0.5], ["Ga", "1c", 0.5, 0.5, 0]], "relaxed_in": "r²SCAN", "starting_structure": "a calculated one from the Open Quantum Materials Database"}, "ground_state": {"method": "r²SCAN", "program": "dft", "energy_above_hull_meV_per_atom": 43, "magnetic_order": "antiferromagnetic"}, "notes_on_the_results": {"notes": ["With 2% less and more volume (steps of 0.02 in ln V), and the shape and atoms relaxed, in the same magnetic order, the pressure changes by +4.72 and −4.28 GPa, which is a bulk modulus of 225 GPa. Each 1% of volume changes a by 0.33% and c by 0.34%.", "The integral of the spin density's size, which is 0.50 μB per atom, changes by −2.22% when squeezed and by +2.30% when stretched, so d ln m/d ln V is 1.13."]}, "run_times": {"this_property": ["r²SCAN relaxation in a fixed cell, 6 runs (16 atoms, 432 k-points, spin-polarised): from 38 s (2 steps) to 1.9 min (3 steps) on 16 vCPUs, summing to 5.7 min."]}}